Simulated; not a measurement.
{"formula": "SrMgGe", "space_group": "P4/nmm", "property": "band gap", "method": {"name": "HSE06, without phonons or spin–orbit coupling, but for the values that name the coupling", "program": "dft"}, "notes": ["The change that spin–orbit coupling makes to the gap is from HSE06 made self-consistent with it.", "In our tests on 16 gaps under 4 eV, HSE06 with the coupling was 0.2 eV narrower than measured on average, and it can be 1 eV narrower in an ionic crystal."], "caution": "The crystal's structure or ground state is in some doubt; see the notes after the results.", "structure": {"origin_choice": 2, "cell": {"a": 4.555, "c": 7.567}, "sites": [["Sr", "2c", 0.25, 0.25, 0.3406], ["Mg", "2a", 0.75, 0.25, 0], ["Ge", "2c", 0.25, 0.25, 0.7806]], "relaxed_in": "r²SCAN", "starting_structure": "a calculated one from the Open Quantum Materials Database"}, "values": {"band_gap_eV": 0.05, "gap_type": "indirect", "valence_top_at": "Z", "conduction_bottom_at": "Γ", "least_direct_gap_eV": 0.2, "least_direct_gap_at": "Γ", "band_gap_with_spin_orbit_eV": 0.0}, "ground_state": {"method": "r²SCAN", "program": "dft", "energy_above_hull_meV_per_atom": 0, "band_gap_eV": 0.0, "magnetic_order": "none"}, "notes_on_the_results": {"notes": ["With the coupling, the valence and conduction bands overlap, by at least 0.04 eV.", "The remaining notes are on the crystal's structure and ground state.", "The ground state's bands, in r²SCAN, touch or overlap only slightly, and that functional can close a real gap."], "on_the_method": {"known_error": "In our tests on 27 semiconductors to which it gave under 1 eV, HSE06 missed the measured gap by 0.2 eV on average."}}, "run_times": {"this_property": ["HSE06 single point with band energies, 6 runs (6 atoms, 108 k-points): from 37 s (bands at 3 k-points) to 56 s (bands at 6 k-points) on 16 vCPUs (AMD EPYC), summing to 4.8 min.", "r²SCAN+SOC single point with band energies (6 atoms, 150 k-points, with a search for the band edges over many further k-points): 6 s on 16 vCPUs (AMD EPYC).", "HSE06+SOC single point with band energies (6 atoms, 108 k-points, bands at 1 k-point): 2.6 min on 16 vCPUs (AMD EPYC).", "Together these used 2.0 vCPU-hours."]}}